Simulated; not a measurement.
{"formula": "In3GaO6", "space_group": "R-3", "property": "a calculation that gave no result", "of": {"calculation": "a search for hops in a learned potential", "settings": {"ion": "O", "by": "interstitial"}}, "method": {"name": "a search for hops in a learned potential, for the crystal as relaxed in r²SCAN", "program": "UPET 0.3.1, and the DFT code"}, "notes": ["The remaining notes are on the crystal's structure and ground state.", "The gap of an oxide of Zn, Cd, In or tetravalent Sn in r²SCAN is often half the real one."], "structure": {"cell": {"a": 8.94, "c": 10.578}, "sites": [["In", "18f", 0.0426, 0.2667, 0.2067], ["Ga", "3a", 0, 0, 0], ["Ga", "3b", 0, 0, 0.5], ["O", "18f", 0.0241, 0.2036, 0.4026], ["O", "18f", 0.0268, 0.185, 0.883]], "relaxed_in": "r²SCAN", "starting_structure": "a calculated one from the Alexandria database"}, "ground_state": {"method": "r²SCAN", "program": "dft", "energy_above_hull_meV_per_atom": 20, "magnetic_order": "none"}, "notes_on_the_results": {"notes": ["No barrier is given for interstitial O, since the search in the learned potential failed to reach the saddle of a hop that may decide the barrier, and a second search, in PET-OMat, gave no sound path either. So DFT had no sound path to calculate. The search ran in the learned potential PET-MAD, in a supercell of 60 atoms that repeats every 8.9 Å, with the crystal's lattice held. The interstitial and its saddles were then relaxed again in a cell of 180 atoms (13.8 Å), whose energies are given. The potential has no notion of charge. The interstitial can rest in several forms. Form A is a pair of O atoms 1.47 Å apart that share one O1 site. Form B, which is 0.06 eV higher, is at (0.14, 0.04, 0.36), with 1 Ga at 1.95 Å and 1 O at 1.47 Å. Form C, which is 0.41 eV higher, is at (0.17, 0.14, 0.22), with 2 In at 2.09 Å and 1 O at 1.50 Å. Energies are counted from the interstitial's lowest form. The interstitial's lowest hops are one from form A to form B, in which the interstitial only turns in place, 2 atoms moving by 0.92 and 0.84 Å, with its saddle at 0.25 eV; one from form B to form C, in which 2 atoms move, but not in step, by 3.22 and 1.06 Å, at 1.08 eV; one from form C to form C, in which 2 atoms move together, by 2.66 and 1.06 Å, at 1.23 eV (1.04 in the smaller cell); one from form A to form B, in which 3 atoms move, but not in step, by 2.50, 2.22 and 0.84 Å, at 1.66 eV; one from form B to form B, in which 2 atoms move together, by 3.45 and 0.91 Å, at 2.13 eV in the smaller cell. A saddle that is given only for the smaller cell couldn't be followed into the larger. Of 40 candidate hops, 5 were followed to a saddle. As the potential relaxes them, without DFT, the hops that it followed to a saddle cross the crystal along a, or along a like direction in a separate row at 1.66 eV, which is at best an upper limit. That figure doesn't count as a value. Halfway along, and roughly relaxed by the potential in the smaller cell, 3 hops whose saddles weren't reached lie at 0.12 eV (though its saddle is probably over 0.40), 0.15 eV (though its saddle is probably over 0.40) and 0.19 eV. The search broke down there, so that is no result. Their bands had their highest images at 11.33 eV, 11.89 eV and 15.41 eV when given up, which is no result either. The search was then repeated with PET-OMat as the potential. As the potential relaxes them, without DFT, the hops that it followed to a saddle cross the crystal in all three directions at 1.30 eV, which is at best an upper limit. That figure doesn't count as a value. Halfway along, and roughly relaxed by the potential in the smaller cell, 2 hops whose saddles weren't reached lie at 0.09 eV (though its saddle is probably over 0.54) and 0.12 eV (though its saddle is probably over 0.54). The search broke down there, so that is no result. Their bands had their highest images at 7.58 eV and 9.02 eV when given up, which is no result either. Every barrier, place, length and energy here, but the perfect crystal's, comes from structures that the learned potential relaxed and DFT didn't. Fixed settings of the search for hops, unless a run says otherwise: BFGS relaxes the defect's forms to 0.015 eV/Å or for 150 steps, whichever comes first. Each hop is first relaxed halfway along, in up to 5 of the roomiest ways past the atoms in between. Only hops that may bear on a barrier, and a few more, get a band, by one of those ways. Another way gets one only if its middle lies below that band's top, so a lower way can be missed. A band starts with 5 to 9 images between its ends, and has springs of 1 eV/Å² and the improved tangent. FIRE moves it to 0.3 eV/Å or for 25 steps, and then, with its top image climbing and looser limits for the others, to 0.04 eV/Å or for 80 steps. A band that passes a resting place is split there. A top image that hasn't settled is then moved on its own, by BFGS. A hop is given up if its ends relax to other places, if over 0.12 eV/Å is left on its top image, or if an atom jumps over 2.2 Å between images. In a larger cell BFGS relaxes each form and saddle to 0.01 eV/Å or for 110 steps, with a saddle kept from moving along its band. Any band still running 120 minutes into the search is stopped, and so is any relaxation at 180 minutes. Within one search, any second potential only recalculates the energies, with no atom moved, and its figures aren't given here."]}, "run_times": {"this_calculation": ["The learned potential PET-MAD, relaxations and nudged elastic bands for an interstitial's hops, then single points of the smaller cell in PET-OMat (61 atoms, at least 5 paths, minima and saddles relaxed again with 181 atoms): 2.0 h on 16 vCPUs (AMD EPYC).", "The learned potential PET-OMat, relaxations and nudged elastic bands for an interstitial's hops, then single points of the smaller cell in PET-MAD (61 atoms, at least 11 paths, minima and saddles relaxed again with 181 atoms): 96 min on 16 vCPUs (AMD EPYC).", "Together these used 58 vCPU-hours."]}}